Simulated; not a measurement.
{"formula": "GaGeSe", "space_group": "R-3m", "property": "band gap under pressure", "method": {"name": "r²SCAN+rVV10, from cells of slightly less and more volume with the shape and atoms relaxed, at 0 K", "program": "dft", "known_error": "In our tests of r²SCAN on nine mostly stiff crystals without moments, the gap's dE/d ln V was on average 1.0 eV from the measured one and its dE/dP 7 meV per GPa, though a soft crystal's error per GPa can be many times that."}, "notes": ["Its molecules, chains or layers are only weakly bound to one another, so the modulus, and any slope per GPa, is rough."], "caution": "Some of these results are doubtful; see the notes after them.", "values": {"gap_slope_with_pressure_meV_per_GPa": -27.9, "gap_slope_with_log_volume_eV": 0.95, "least_direct_gap_slope_with_log_volume_eV": 0.95, "hydrostatic_bulk_modulus_GPa": 33.9}, "structure": {"cell": {"a": 3.865, "c": 33.489}, "sites": [["Ga", "6c", 0, 0, 0.2519], ["Ge", "6c", 0, 0, 0.1796], ["Se", "6c", 0, 0, 0.382]], "relaxed_in": "r²SCAN+rVV10", "starting_structure": "a calculated one, made by putting other elements into a structure from the Materials Project or the Crystallography Open Database and relaxing it with the learned potential PET-OMat"}, "ground_state": {"method": "r²SCAN+rVV10", "program": "dft", "energy_above_hull_meV_per_atom": 8, "band_gap_eV": 0.64, "magnetic_order": "none"}, "notes_on_the_results": {"notes": ["With 2% less and more volume (steps of 0.02 in ln V), and the shape and atoms relaxed, the pressure changes by +0.76 and −0.59 GPa, which is a bulk modulus of 33.9 GPa. Each 1% of volume changes a by 0.18% and c by 0.65%.", "The r²SCAN+rVV10 gap changes by −17 meV when squeezed and by +20 meV when stretched, so dE/d ln V is 0.95 eV and dE/dP is −27.9 meV per GPa.", "The gap stays direct, so the least direct gap has nearly the same slope.", "A slope of under 1 eV in the volume is within the method's error, so even its sign is unsure.", "The remaining notes are on the crystal's structure and ground state.", "At its size, the gap in r²SCAN+rVV10 is typically 20 to 40% too narrow, by our tests, and can be under half the real one."]}, "run_times": {"this_property": ["r²SCAN+rVV10 relaxation in a fixed cell, 7 runs (6 atoms, 338 k-points): from 6 s (1 step) to 12 s (5 steps) on 16 vCPUs (AMD EPYC), summing to 62 s.", "r²SCAN+rVV10 single point with band energies, 3 runs (6 atoms, 169 k-points, bands at 20 k-points): 7 to 9 s each on 4 vCPUs (AMD EPYC), summing to 24 s.", "Together these used 18 vCPU-minutes."]}}